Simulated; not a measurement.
{"formula": "LiAl(PO4)(OH)", "space_group": "P-1", "property": "Bader charges", "method": {"name": "r²SCAN, with Bader's analysis of the density", "program": "our DFT code", "known_error": "In our tests on over 100 crystals, our DFT code's and VASP's mean charges of an element differed by 0.01 e in the median, and by about 0.3 e at most, in perchlorates, where our DFT code's match a calculation with all the electrons."}, "notes": ["Sites are numbered by element in the order of the structure's list, and are given only where an element's atoms differ by 0.05 e or more.", "A Bader charge is not an oxidation state: in a salt it's usually smaller, and in an alloy it also counts how the atoms share the space.", "Our own script averages the atoms' charges, and gives any maximum of the density on a bond between two like atoms of a non-metal or metalloid to those atoms.", "The remaining notes are on the crystal's structure and ground state.", "The gap in r²SCAN is typically 20 to 30% too narrow, by our tests."], "values": {"mean_charges_e": {"Li": 0.91, "Al": 2.62, "H": 0.61, "P": 3.9, "O": -1.61}, "charges_of_unlike_sites_e": {"O1": -1.65, "O2": -1.49, "O3": -1.62, "O4": -1.64, "O5": -1.64}, "mean_basin_volumes_Å3": {"Li": 3.0, "Al": 3.2, "H": 1.7, "P": 2.7, "O": 13.9}}, "structure": {"cell": {"a": 5.032, "b": 5.192, "c": 7.037, "alpha": 106.55, "beta": 109.33, "gamma": 97.93}, "sites": [["Li", "2i", 0.2508, 0.6088, 0.1837], ["Al", "1a", 0, 0, 0], ["Al", "1b", 0, 0, 0.5], ["H", "2i", 0.3407, 0.0703, 0.347], ["P", "2i", 0.3255, 0.6411, 0.7674], ["O", "2i", 0.1211, 0.673, 0.8905], ["O", "2i", 0.139, 0.9594, 0.2746], ["O", "2i", 0.2611, 0.7902, 0.6047], ["O", "2i", 0.3034, 0.3319, 0.6611], ["O", "2i", 0.3562, 0.2392, 0.0724]], "relaxed_in": "r²SCAN", "starting_structure": "a measured one from the Crystallography Open Database"}, "ground_state": {"method": "r²SCAN", "program": "our DFT code", "energy_above_hull_meV_per_atom": 0, "magnetic_order": "none"}, "run_times": {"this_property": ["Our DFT code, r²SCAN single point with Bader charges (18 atoms, 270 k-points): 19 s on 16 vCPUs (AMD EPYC)."]}}